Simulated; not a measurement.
{"formula": "Y8CTe4S3", "space_group": "R-3m", "property": "optical response and colour of a metal", "method": {"name": "r²SCAN", "program": "dft", "known_error": "In our tests on 21 metals, its reflectance near 633 nm missed the measured one by 4 percentage points in the median, but by 19 to 28 in copper, TiN and AuAl₂, and in an earlier test by 38 in VN."}, "notes": ["The spectrum is that of independent particles, without local fields or spin–orbit coupling. The free electrons' damping isn't calculated, but taken as 0.1 eV. The transitions between bands are smeared by 0.1 eV, and their lifetimes, which would smooth peaks and dips, are left out.", "A reflectance is a flat surface's at normal incidence, and the colour is that of its mirror reflection in daylight. They and ε are means over polarisations. The film is free-standing and has that mean ε, and the sunlight is AM1.5G. The sphere is far smaller than the wavelength, and a value for a range is a mean over photon energy. The dip is the lowest clear local minimum from 390 to 750 nm, and its place is only rough.", "The lowest plasmon is taken as the first energy at which ε₁ rises through zero with an ε₂ under 2, or under 5 if that zero is sharp. The strongest peak of energy loss can lie far higher. Over 8 eV ε₁ often grazes zero, so the plasmon can be many eV wide, and another zero could have counted. Its energy hasn't been tested against measurement."], "structure": {"cell": {"a": 8.063, "c": 20.868}, "sites": [["Y", "6c", 0, 0, 0.2646], ["Y", "18h", 0.1533, 0.8467, 0.0657], ["C", "3a", 0, 0, 0], ["Te", "3b", 0, 0, 0.5], ["Te", "9d", 0.5, 0, 0.5], ["S", "9e", 0.5, 0, 0]], "relaxed_in": "r²SCAN", "starting_structure": "a calculated one from the Alexandria database"}, "values": {"unscreened_plasma_energy_of_free_electrons_eV": 2.25, "least_unscreened_plasma_energy_over_polarisations_eV": 1.51, "polarisation_of_plasmon_and_onset": "across c", "lowest_plasmon_eV": 16.57, "interband_onset_eV": null, "reflectance_percent": {"450 nm": 25, "550 nm": 34, "633 nm": 37, "650 nm": 37}, "permittivity_at_633_nm": {"ε1": 4.3, "ε2": 8.8}, "dip_in_reflectance": {"wavelength_nm": 400, "reflectance_percent": 24}, "interband_ε2": {"0.5 eV": 23, "0.75 eV": 24, "1 eV": 18, "1.25 eV": 12, "1.5 eV": 8.7, "2 eV": 9.1, "3 eV": 5.4, "5 eV": 7.7}, "colour_CIELAB": {"L*": 65, "a*": 2, "b*": 13, "C*": 13}, "sunlight_absorbed_by_an_opaque_piece_percent": 58, "daylight_through_a_10_nm_film_percent": 47, "width_of_hyperbolic_range_eV": 0.0, "absorption_of_a_small_sphere_in_water_um2_per_um3": {"400 to 700 nm": 20, "700 to 1350 nm": 10}, "mean_interband_ε2_from_800_to_2500_nm": 17}, "ground_state": {"method": "r²SCAN", "program": "dft", "energy_above_hull_meV_per_atom": 20, "magnetic_order": "none"}, "notes_on_the_results": {"notes": ["The free electrons' plasma energy is 2.25 eV (2.5 across c and 1.5 along c). The plasmon is given for light polarised across c, where the crystal conducts best. That polarisation's ε₁ first rises through zero at 1.93 eV, but with an ε₂ of 6.4 that is too damped to count as a plasmon. The lowest zero that is sharp, or has little loss, is the plasmon at 16.57 eV.", "Up to 8 eV, the mean ε₂ of the transitions between bands has a local peak of 8.6 at 6.0 eV. For light polarised across c, the ε₂ of the transitions between bands is already over 1 at 0.3 eV, the lowest energy that is looked at, so no onset is given. A clear window, in which it stays under 1 just above the plasmon, is looked for only where the plasmon lies under 5 eV.", "At 633 nm, depending on the polarisation, it reflects 35% across c and 43% along c, a contrast of 8 points.", "Between 0.5 and 5 eV, a small sphere of it in water absorbs with its most prominent peak at 2.32 eV, where its cross-section for each volume is 23 μm² per μm³ and ε is 0.95 + 4.8i for the polarisation that absorbs most. By 5 eV that cross-section has risen further, to 37. The sphere's plasmon needs ε₁ near −3.5 and a small ε₂.", "From 0.46 eV to 1.93 eV, ε₁ is negative for one polarisation and positive for another, and that is the widest of several such stretches. But to count as hyperbolic it has to be larger in size than ε₂ in both, and no such range is 0.05 eV wide. Within that stretch it comes nearest at 1.40 eV, where ε is −8.2 + 9.9i across c and 18 + 8.4i along c."]}, "run_times": {"this_property": ["r²SCAN single point with independent-particle optics (16 atoms, 196 k-points, 237 bands, k·p interpolation between the k-points): 5.5 min on 4 vCPUs (Intel Xeon)."]}}